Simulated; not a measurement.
{"formula": "Ca2PtAl", "space_group": "R3m", "property": "electric field gradients and quadrupole couplings", "method": {"name": "r²SCAN+rVV10", "program": "dft", "known_error": "These runs use's own PAW data, which differ from the ground state's."}, "notes": ["The gradients are for atoms at rest. Vzz is the tensor's principal value of largest size. A coupling is the size of eQVzz/h, for the isotope's tabulated quadrupole moment Q (Stone, IAEA, INDC(NDS)-0833, 2021). A site's number counts its element's sites in the structure's order.", "Spin–orbit coupling is left out, which can move the gradients at and beside Pt. In our tests it moved some heavy elements' by next to nothing, and Bi's in Bi₂Se₃ by over half.", "We haven't compared a gradient at Pt with measurement, so the known error doesn't cover it."], "caution": "Some of these results are doubtful; see the notes after them.", "values": {"sites": {"Ca1": {"Vzz_1e21_V_per_m2": 0.35, "asymmetry": 0.0, "isotope": "43Ca", "quadrupole_coupling_size_MHz": 0.35, "highest_NQR_line_MHz": 0.075}, "Ca2": {"Vzz_1e21_V_per_m2": 0.53, "asymmetry": 0.0, "isotope": "43Ca", "quadrupole_coupling_size_MHz": 0.52, "highest_NQR_line_MHz": 0.111}, "Pt": {"Vzz_1e21_V_per_m2": 16.2, "asymmetry": 0.0, "Vzz_axis": "along c"}, "Al": {"Vzz_1e21_V_per_m2": 4.44, "asymmetry": 0.0, "isotope": "27Al", "quadrupole_coupling_size_MHz": 15.7, "highest_NQR_line_MHz": 4.72}}}, "structure": {"cell": {"a": 4.28, "c": 21.902}, "sites": [["Ca", "3a", 0, 0, 0], ["Ca", "3a", 0, 0, 0.1763], ["Pt", "3a", 0, 0, 0.421], ["Al", "3a", 0, 0, 0.7551]], "relaxed_in": "r²SCAN+rVV10", "starting_structure": "a calculated one from the Alexandria database"}, "ground_state": {"method": "r²SCAN+rVV10", "program": "dft", "energy_above_hull_meV_per_atom": 79, "magnetic_order": "none"}, "notes_on_the_results": {"notes": ["By Löwdin's projections in the DFT code, Pt's d orbitals hold 9.12 electrons, and dxy + dx²−y² − (dxz + dyz)/2 − dz² is −0.09, with z along the axis of Vzz. These counts move charge from anions to cations, so they compare only between sites with like neighbours, and to about 0.03 electron. A positive imbalance makes Vzz more positive, but uneven p orbitals, which aren't counted, often outweigh it.", "The gradient at Pt is what is left of large parts that cancel.", "At Ca1, Ca2 and Al, a coarser mesh of k-points may change the gradient by up to a quarter, or by 0.04 × 10²¹ V/m² where it is small."]}, "run_times": {"this_property": ["r²SCAN+rVV10 single point with electric field gradients (4 atoms, 8,788 k-points): 78 s on 4 vCPUs (Intel Xeon).", "r²SCAN+rVV10 single point with electric field gradients on a coarser k-mesh as a check (4 atoms, 4,000 k-points): 36 s on 4 vCPUs (Intel Xeon).", "r²SCAN+rVV10 single point (4 atoms, 2,048 k-points): 21 s on 4 vCPUs (Intel Xeon).", "Together these used 9.0 vCPU-minutes."]}}